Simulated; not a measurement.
{"formula": "LaMoRuP2", "space_group": "I-4m2", "property": "plasma frequency and Fermi velocity", "method": {"name": "r²SCAN", "program": "The DFT code and BoltzTraP2 26.3.1", "known_error": "In our tests on 28 metals, its plasma frequencies missed the measured ones by 13% in the median and were mostly too high, most of all in the magnets Fe and FeSn, at 1.7 and 2.6 times the measured."}, "notes": ["BoltzTraP2 interpolated the bands from 210 irreducible k-points. The sums over the Fermi surface are at 300 K, without spin–orbit coupling. The plasma frequency is Drude's, unscreened. All electrons are taken to have one mean free path λ, which isn't calculated. Correlations that make electrons heavier are left out."], "values": {"plasma_frequency_eV": 3.57, "rms_fermi_velocity_1e5_m_per_s": 3.69, "resistivity_times_mean_free_path_1e-16_ohm_m2": 15.4, "lowest_plasma_frequency_eV": 3.08, "highest_plasma_frequency_eV": 4.39, "resistivity_times_mean_free_path_along_best_axis_1e-16_ohm_m2": 11.3, "resistivity_times_mean_free_path_along_worst_axis_1e-16_ohm_m2": 18.9}, "structure": {"cell": {"a": 4.178, "c": 10.416}, "sites": [["La", "2a", 0, 0, 0], ["Mo", "2c", 0, 0.5, 0.25], ["Ru", "2d", 0, 0.5, 0.75], ["P", "4e", 0, 0, 0.3551]], "relaxed_in": "r²SCAN", "starting_structure": "a calculated one from the Alexandria database"}, "ground_state": {"method": "r²SCAN", "program": "dft", "energy_above_hull_meV_per_atom": 123, "magnetic_order": "none"}, "notes_on_the_results": {"notes": ["The plasma frequency is 3.08 eV in the ab plane and 4.39 along c, with a root mean square of 3.57. On their own k-mesh, these sums have 0.65 states per eV and atom at the Fermi level.", "The resistivity times λ is 18.9 × 10⁻¹⁶ Ω m² in the ab plane and 11.3 along c, with a harmonic mean of 15.4."]}, "run_times": {"this_property": ["r²SCAN single point with band energies, 3 runs (5 atoms, 512 k-points): from 15 s (bands at 89 k-points) to 34 s (bands at 320 k-points) on 4 vCPUs (Intel Xeon), summing to 71 s.", "BoltzTraP2, band interpolation and Boltzmann transport, 2 runs (5 atoms, 6 bands): 4 s (89 irreducible k-points) and 7 s (210 irreducible k-points) on 4 vCPUs (AMD EPYC).", "Together these used 5.5 vCPU-minutes."]}}